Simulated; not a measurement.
{"formula": "VPdAsO", "space_group": "P4/nmm", "property": "plasma frequency and Fermi velocity", "method": {"name": "r²SCAN", "program": "Our DFT code and BoltzTraP2 26.3.1", "known_error": "In our tests on 28 metals, its plasma frequencies missed the measured ones by 13% in the median and were mostly too high, most of all in the magnets Fe and FeSn, at 1.7 and 2.6 times the measured."}, "notes": ["BoltzTraP2 interpolated the bands from 240 irreducible k-points. The sums over the Fermi surface are at 300 K, without spin–orbit coupling. The plasma frequency is Drude's, unscreened. All electrons are taken to have one mean free path λ, which isn't calculated. Correlations that make electrons heavier are left out.", "These are the figures of the magnetic order that is given, and can change much with that order.", "The remaining notes are on the crystal's structure and ground state.", "r²SCAN can give a metal moments that are too large, or that the real one lacks, and can choose the wrong order."], "structure": {"origin_choice": 2, "cell": {"a": 3.637, "c": 9.072}, "sites": [["V", "2c", 0.25, 0.25, 0.4008], ["Pd", "2a", 0.75, 0.25, 0], ["As", "2c", 0.25, 0.25, 0.8028], ["O", "2b", 0.75, 0.25, 0.5]], "relaxed_in": "r²SCAN", "starting_structure": "a calculated one from the Open Quantum Materials Database"}, "values": {"plasma_frequency_eV": 2.75, "rms_fermi_velocity_1e5_m_per_s": 2.57, "resistivity_times_mean_free_path_1e-16_ohm_m2": 17.6, "lowest_plasma_frequency_eV": 1.35, "highest_plasma_frequency_eV": 3.23, "resistivity_times_mean_free_path_along_best_axis_1e-16_ohm_m2": 12.9, "resistivity_times_mean_free_path_along_worst_axis_1e-16_ohm_m2": 66.0}, "ground_state": {"method": "r²SCAN", "program": "our DFT code", "energy_above_hull_meV_per_atom": 412, "magnetic_order": "antiferromagnetic"}, "repeats": [{"of": "a sum over the Fermi surface", "report": ["Fermi surface at 300 K, on the structure that our DFT code relaxed, by BoltzTraP2 on VASP's bands in r²SCAN without spin–orbit coupling.", "The plasma frequency is 3.24 eV in the ab plane and 1.37 along c, with a root mean square of 2.76. The root-mean-square velocity is 2.60 × 10⁵ m/s. On its own k-mesh and at 300 K, this sum has 0.65 states per eV and atom at the Fermi level.", "With one mean free path for all electrons, the resistivity times that path is 12.9 × 10⁻¹⁶ Ω m² in the ab plane and 64.6 along c, with a harmonic mean of 17.6.", "Each run chooses its own uniform k-mesh, which here has 2,352 points, so part of any difference from another run may be the mesh's."], "run_times": {"this_calculation": ["BoltzTraP2, band interpolation and Boltzmann transport, 3 runs (16 atoms, 22 bands): from 4 s (45 irreducible k-points) to 7 s (240 irreducible k-points) on 4 vCPUs (AMD EPYC), summing to 16 s."]}}], "notes_on_the_results": {"notes": ["The plasma frequency is 3.23 eV in the ab plane and 1.35 along c, with a root mean square of 2.75. On their own k-mesh, these sums have 0.66 states per eV and atom at the Fermi level.", "The resistivity times λ is 12.9 × 10⁻¹⁶ Ω m² in the ab plane and 66.0 along c, with a harmonic mean of 17.6."]}, "run_times": {"this_property": ["Our DFT code, r²SCAN single point with band energies, 5 runs (16 atoms, 392 k-points, spin-polarised): from 30 s (bands at 45 k-points) to 88 s (bands at 320 k-points) on 16 vCPUs (AMD EPYC), summing to 4.7 min.", "BoltzTraP2, band interpolation and Boltzmann transport, 3 runs (16 atoms, 22 bands): from 5 s (45 irreducible k-points) to 5 s (240 irreducible k-points) on 4 vCPUs (AMD EPYC), summing to 15 s.", "Together these used 76 vCPU-minutes."]}}